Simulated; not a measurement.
{"material": "amorphous SiO₂/largely crystalline HfO₂ with an oxide layer of 75% Sn and 25% Ag", "family": "dipole layers between amorphous silica and largely crystalline hafnia", "design": {"dopant": "Sn", "codopant": "Ag", "share": 25}, "added_cations_1e14_per_cm2": {"Ag": 1.81, "Sn": 5.44}, "method": "Learned potentials made this structure. NEP89 quenched the two films, and PET-MAD relaxed them, and then, with every mass set to 25 u, melted the middle of the stack at 5000 K, held it at 3200 K for 4.5 ps, cooled it to 1400 K in 9 ps and then to 100 K, and relaxed it. r²SCAN at 500 eV (PAW, Γ point, dipole correction) then relaxed it for up to 12 steps, towards 0.12 eV/Å. Atoms tagged 0 stayed where the potentials put them, and those tagged 2 moved as one body. The undoped stacks' and crystalline oxides' values were calculated beforehand in the DFT code, with the same PAW files. A threshold shift is the vacuum step of a blank, which is the same stack with a layer of HfO₂, less this stack's.", "check_against_measurements": "This method missed its check: for six elements, differences between mean shifts were 0.32 V off, where 0.25 was allowed and predicting no change gives 0.44. That supports a large change's direction, and not its size. The other quantities are unchecked. No measured shift was compared for Ag. No measured shift was compared for Sn.", "limits": "There is no silicon channel, gate metal or fixed charge, and the layer was put at the interface by hand. The potentials have no explicit long-range electrostatics. PET-MAD's energies favour large dipoles more than r²SCAN's do, so it probably exaggerates differences between layers. The slab's free faces can set its gap. The melt's height is fixed by an assumed volume for each oxide, which the added thickness mostly repeats.", "note": "This is one small glass. Its step scatters from glass to glass by 0.6 to 1.2 V, depending on the layer, so only the mean of many is a prediction. A state's shares are as the DFT code divides it among the atoms, and another division would give other shares.", "zero_of_the_shifts": "The blank only adds HfO₂ to HfO₂, which should shift nothing, yet its vacuum step lies 0.26 ± 0.05 V from that of the stack with no layer, for an unknown cause. So the zero of these shifts is unsure by about that much, and those from the blank were mostly more negative than the measured ones. This layer's mean shift is negative from the blank and positive from the stack with no layer, so the calculation doesn't show which way it moves a threshold.", "threshold_shift_of_all_cells_V": {"mean": -0.268, "standard_error": 0.071, "cells": 116, "mean_from_the_stack_with_no_layer": 0.018}, "r2SCAN": {"vacuum_step_hafnia_less_silica_eV": -1.486, "slab_gap_eV": 2.44, "highest_filled_state_shares": {"Si": 0.0, "O": 0.48, "Hf": 0.02, "Sn": 0.01, "Ag": 0.49}, "lowest_empty_state_shares": {"Si": 0.03, "O": 0.57, "Hf": 0.03, "Sn": 0.29, "Ag": 0.08}, "threshold_shift_V": 0.006, "largest_force_left_eV_per_angstrom": 0.075, "dopants": {"Ag": {"effective_coordination_number": 4.57, "oxygen_bond_angstrom": 2.465, "share_of_its_oxygens_on_Si": 0.4, "share_of_its_oxygens_on_Hf": 0.3}, "Sn": {"effective_coordination_number": 4.84, "oxygen_bond_angstrom": 2.025, "share_of_its_oxygens_on_Si": 0.39, "share_of_its_oxygens_on_Hf": 0.57}}, "Si_O_Si_bridges": 42, "oxygens_on_one_Si": 12, "O_O_bonds": 0}, "structure_from_the_learned_potentials": {"cell_angstrom": [10.5, 10.5, 29.0], "elements": "Si O Si O O O O O O Si O O Si O O O Si O O O Si O O O Si O O O O O Si O Si Si Si Si Si Si O O O O O Si Si O O O Si O O Si O Si Si O O Si O Si O O O O Si O O O O O Si O O Hf O O O O O O O O Hf Hf O Hf O O Hf O O O O O O O O O Hf Hf Hf Hf Hf Hf Hf O Hf O O O O O Hf Hf Hf Hf O O O Hf O O O Hf O O O Hf O O O O O Hf Hf O O O O Hf O Hf O O Sn Sn Sn O Sn O O Ag O O O O Ag O Sn O O Sn O O O", "tags": "001010011000010001111111000001010000111000110110110101100110010001101110211221221112112121212112221212111221111211212211222211222212122112121221111111111111111111111", "positions_angstrom": [[4.132, 8.754, 5.919], [2.688, 8.373, 5.217], [9.203, 10.314, 12.582], [7.721, 10.191, 6.28], [7.904, 0.728, 12.205], [3.812, 10.216, 6.527], [1.936, 1.716, 6.038], [4.076, 3.098, 10.146], [5.097, 9.253, 11.674], [5.612, 3.394, 6.631], [0.353, 2.418, 8.127], [10.269, 0.332, 6.633], [8.254, 7.881, 8.455], [9.454, 2.682, 10.309], [8.756, 3.938, 7.89], [3.432, 5.638, 8.337], [9.342, 2.672, 8.721], [1.574, 2.314, 10.478], [2.737, 8.069, 12.02], [6.591, 2.377, 10.608], [4.067, 8.166, 11.058], [6.218, 4.888, 10.343], [8.009, 3.435, 12.733], [1.617, 6.452, 10.255], [0.407, 1.832, 6.589], [3.043, 1.366, 8.307], [9.001, 9.326, 8.437], [4.945, 4.82, 6.208], [0.233, 7.231, 5.539], [9.016, 8.727, 12.077], [9.237, 6.753, 5.977], [3.503, 8.114, 9.535], [8.638, 3.799, 6.263], [2.546, 6.866, 8.962], [3.883, 5.871, 6.782], [1.753, 7.31, 6.065], [1.902, 6.63, 11.898], [7.131, 2.167, 12.133], [2.734, 3.084, 14.33], [9.83, 2.774, 5.762], [2.514, 5.866, 5.887], [5.71, 3.415, 8.235], [0.093, 3.462, 12.373], [0.194, 2.244, 11.3], [7.04, 8.724, 6.061], [5.45, 4.757, 12.825], [5.694, 8.336, 16.349], [8.46, 1.379, 8.243], [5.635, 3.465, 9.836], [9.448, 10.289, 14.2], [4.424, 7.41, 6.807], [8.46, 7.224, 11.561], [5.634, 8.903, 5.257], [5.909, 5.776, 11.678], [9.35, 4.459, 12.784], [9.16, 6.843, 7.6], [8.917, 5.226, 5.549], [3.028, 1.868, 9.895], [8.166, 7.388, 9.969], [3.354, 1.25, 6.738], [6.888, 8.104, 7.583], [0.74, 6.919, 13.0], [7.098, 3.296, 5.966], [4.581, 2.198, 6.227], [8.854, 0.055, 7.393], [1.379, 4.41, 16.128], [5.773, 1.868, 13.034], [1.863, 7.658, 7.684], [7.037, 6.819, 12.223], [4.715, 6.715, 11.201], [1.592, 2.871, 15.459], [8.114, 7.74, 5.314], [9.163, 1.471, 23.728], [6.731, 1.582, 18.228], [4.928, 0.389, 17.594], [6.354, 1.469, 23.779], [9.164, 4.973, 23.726], [8.167, 8.444, 20.101], [1.424, 3.22, 21.967], [3.92, 8.47, 23.73], [7.553, 1.648, 16.192], [5.032, 5.222, 15.512], [6.704, 4.931, 18.621], [10.458, 10.218, 23.355], [7.93, 6.658, 18.152], [4.22, 3.149, 19.677], [3.914, 1.476, 23.724], [5.294, 4.936, 20.054], [7.792, 1.47, 22.256], [0.01, 1.332, 19.906], [3.955, 6.719, 21.77], [5.308, 1.379, 19.812], [9.17, 8.472, 23.729], [5.302, 8.599, 19.456], [8.042, 5.012, 20.15], [3.911, 4.973, 23.73], [6.353, 4.969, 23.78], [3.949, 3.227, 21.77], [3.796, 4.723, 13.915], [5.208, 6.72, 23.355], [6.693, 8.307, 18.064], [2.543, 4.971, 22.254], [9.39, 3.177, 19.669], [9.424, 6.736, 19.575], [4.047, 6.728, 19.682], [6.674, 3.22, 21.966], [10.461, 6.72, 23.351], [5.367, 6.446, 18.058], [7.984, 1.467, 19.982], [10.234, 0.373, 17.489], [0.234, 3.151, 18.126], [9.2, 3.219, 21.772], [1.42, 4.825, 18.426], [1.431, 1.506, 18.472], [7.791, 4.97, 22.255], [4.0, 10.202, 19.614], [9.203, 10.219, 21.771], [1.105, 4.971, 23.777], [7.649, 10.123, 18.124], [9.222, 10.212, 19.511], [1.104, 1.469, 23.783], [6.36, 8.472, 23.781], [6.678, 10.219, 21.963], [5.204, 3.22, 23.353], [5.522, 3.295, 18.071], [2.818, 6.667, 17.898], [6.679, 6.722, 21.969], [5.211, 10.218, 23.354], [1.428, 10.221, 21.967], [3.954, 10.217, 21.772], [0.02, 8.646, 19.101], [9.204, 6.722, 21.769], [0.025, 4.917, 19.925], [2.547, 8.471, 22.255], [2.54, 1.471, 22.256], [2.759, 1.392, 20.111], [2.738, 5.108, 20.061], [1.43, 6.722, 21.961], [2.186, 1.593, 16.386], [10.454, 3.219, 23.356], [0.426, 7.826, 15.783], [7.796, 8.47, 22.257], [1.111, 8.469, 23.778], [2.885, 8.421, 20.148], [3.575, 0.034, 16.223], [0.743, 6.081, 14.874], [1.335, 8.21, 17.581], [3.593, 0.032, 14.213], [4.523, 0.426, 12.531], [9.628, 5.015, 14.291], [2.67, 5.312, 12.389], [6.632, 3.636, 15.477], [2.733, 3.182, 18.354], [3.459, 0.687, 10.917], [2.95, 8.635, 16.187], [2.412, 10.127, 18.146], [1.531, 9.093, 14.003], [0.266, 6.445, 18.007], [9.37, 1.005, 15.801], [10.428, 0.715, 11.886], [0.134, 2.31, 15.035], [4.247, 6.919, 16.285], [2.824, 6.296, 14.867], [9.237, 5.769, 11.772], [7.986, 3.327, 18.224]]}, "structure_after_r2SCAN": {"cell_angstrom": [10.5, 10.5, 29.0], "elements": "Si O Si O O O O O O Si O O Si O O O Si O O O Si O O O Si O O O O O Si O Si Si Si Si Si Si O O O O O Si Si O O O Si O O Si O Si Si O O Si O Si O O O O Si O O O O O Si O O Hf O O O O O O O O Hf Hf O Hf O O Hf O O O O O O O O O Hf Hf Hf Hf Hf Hf Hf O Hf O O O O O Hf Hf Hf Hf O O O Hf O O O Hf O O O Hf O O O O O Hf Hf O O O O Hf O Hf O O Sn Sn Sn O Sn O O Ag O O O O Ag O Sn O O Sn O O O", "tags": "001010011000010001111111000001010000111000110110110101100110010001101110211221221112112121212112221212111221111211212211222211222212122112121221111111111111111111111", "positions_angstrom": [[4.132, 8.754, 5.919], [2.688, 8.373, 5.217], [9.15, 10.125, 12.412], [7.721, 10.191, 6.28], [7.842, 0.542, 12.08], [3.812, 10.216, 6.527], [1.936, 1.716, 6.038], [4.056, 3.059, 10.163], [5.108, 9.1, 11.651], [5.612, 3.394, 6.631], [0.353, 2.418, 8.127], [10.269, 0.332, 6.633], [8.254, 7.881, 8.455], [9.435, 2.628, 10.304], [8.756, 3.938, 7.89], [3.432, 5.638, 8.337], [9.342, 2.672, 8.721], [1.565, 2.213, 10.489], [2.73, 7.878, 12.03], [6.531, 2.219, 10.529], [4.061, 8.018, 11.075], [6.277, 4.767, 10.337], [7.946, 3.249, 12.641], [1.534, 6.451, 10.17], [0.407, 1.832, 6.589], [3.043, 1.366, 8.307], [9.001, 9.326, 8.437], [4.945, 4.82, 6.208], [0.233, 7.231, 5.539], [9.0, 8.546, 11.926], [9.237, 6.753, 5.977], [3.509, 8.07, 9.556], [8.638, 3.799, 6.263], [2.546, 6.866, 8.962], [3.883, 5.871, 6.782], [1.753, 7.31, 6.065], [1.832, 6.489, 11.8], [7.088, 1.99, 12.036], [2.517, 2.698, 13.971], [9.83, 2.774, 5.762], [2.514, 5.866, 5.887], [5.71, 3.415, 8.235], [0.05, 3.327, 12.361], [0.168, 2.125, 11.27], [7.04, 8.724, 6.061], [5.349, 4.552, 12.72], [5.648, 7.869, 15.959], [8.46, 1.379, 8.243], [5.619, 3.383, 9.822], [9.386, 9.984, 14.018], [4.424, 7.41, 6.807], [8.403, 7.047, 11.48], [5.634, 8.903, 5.257], [5.883, 5.624, 11.659], [9.258, 4.294, 12.675], [9.16, 6.843, 7.6], [8.917, 5.226, 5.549], [3.021, 1.824, 9.882], [8.059, 7.288, 9.916], [3.354, 1.25, 6.738], [6.888, 8.104, 7.583], [0.632, 6.738, 12.857], [7.098, 3.296, 5.966], [4.581, 2.198, 6.227], [8.854, 0.055, 7.393], [1.253, 4.053, 15.813], [5.744, 1.706, 12.972], [1.863, 7.658, 7.684], [7.014, 6.654, 12.23], [4.702, 6.562, 11.159], [1.385, 2.523, 15.122], [8.114, 7.74, 5.314], [8.956, 1.016, 23.33], [6.529, 1.123, 17.878], [4.726, -0.032, 17.263], [6.148, 1.013, 23.38], [8.957, 4.518, 23.327], [7.945, 7.988, 19.69], [1.218, 2.764, 21.568], [3.713, 8.014, 23.331], [7.306, 1.204, 15.834], [4.767, 4.762, 15.31], [6.518, 4.475, 18.213], [10.252, 9.762, 22.956], [7.783, 6.192, 17.746], [4.032, 2.711, 19.294], [3.708, 1.02, 23.326], [5.118, 4.486, 19.657], [7.585, 1.015, 21.857], [-0.182, 0.928, 19.581], [3.749, 6.264, 21.371], [5.127, 0.944, 19.478], [8.963, 8.016, 23.33], [5.108, 8.172, 19.06], [7.845, 4.557, 19.747], [3.705, 4.518, 23.331], [6.146, 4.514, 23.381], [3.742, 2.771, 21.371], [3.598, 4.363, 13.653], [5.002, 6.265, 22.957], [6.566, 7.858, 17.71], [2.336, 4.516, 21.855], [9.19, 2.752, 19.287], [9.239, 6.292, 19.183], [3.887, 6.284, 19.306], [6.468, 2.765, 21.567], [10.254, 6.265, 22.952], [5.224, 6.041, 17.718], [7.788, 1.02, 19.606], [10.022, -0.016, 17.206], [0.035, 2.735, 17.747], [8.994, 2.764, 21.373], [1.246, 4.398, 18.057], [1.215, 1.106, 18.141], [7.584, 4.515, 21.856], [3.833, 9.775, 19.245], [8.996, 9.763, 21.373], [0.898, 4.515, 23.378], [7.468, 9.692, 17.755], [9.032, 9.783, 19.154], [0.897, 1.014, 23.384], [6.154, 8.016, 23.382], [6.471, 9.764, 21.565], [4.997, 2.765, 22.954], [5.325, 2.832, 17.695], [2.674, 6.229, 17.544], [6.472, 6.266, 21.57], [5.004, 9.763, 22.955], [1.221, 9.765, 21.568], [3.747, 9.762, 21.374], [-0.16, 8.213, 18.816], [8.997, 6.266, 21.37], [-0.167, 4.487, 19.544], [2.34, 8.016, 21.857], [2.334, 1.015, 21.857], [2.577, 0.956, 19.729], [2.563, 4.663, 19.678], [1.224, 6.267, 21.563], [1.932, 1.208, 16.03], [10.248, 2.764, 22.957], [0.318, 7.614, 15.587], [7.589, 8.015, 21.858], [0.904, 8.013, 23.38], [2.666, 7.969, 19.717], [3.334, -0.325, 15.93], [0.618, 5.863, 14.701], [1.253, 7.822, 17.377], [3.45, -0.21, 13.977], [4.5, 0.278, 12.428], [9.461, 4.889, 14.172], [2.546, 5.094, 12.156], [6.337, 3.18, 15.142], [2.545, 2.746, 17.979], [3.48, 0.592, 10.821], [2.894, 8.243, 15.94], [2.19, 9.738, 17.796], [1.26, 8.966, 13.815], [0.126, 6.044, 17.647], [9.177, 0.708, 15.569], [10.37, 0.575, 11.78], [-0.125, 2.044, 14.768], [4.128, 6.551, 15.964], [2.68, 5.961, 14.596], [9.151, 5.567, 11.619], [7.798, 2.861, 17.835]]}, "run_times": ["melt and quench of 2 cells with the learned potential PET-MAD, 64 runs (165 atoms): 2,189 to 5,012 s each on 4 vCPUs (AMD EPYC, Intel Xeon).", "r²SCAN relaxation, 127 runs (165 atoms): 136 to 1,533 s each on 16 vCPUs (AMD EPYC, Intel Xeon).", "HSE06 single point, 4 runs (165 atoms): 758 to 1,166 s each on 16 vCPUs (Intel Xeon)."]}